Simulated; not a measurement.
{"material": "amorphous Y₉₀Hf₁₀ oxide", "nominal_atomic_percent": {"Hf": 3.92, "O": 60.78, "Y": 35.29}, "how_its_cells_were_made": "The learned potential PET-MAD-S 1.6 cooled 6 melts of about 102 atoms (starting temperature 3700 to 3900 K) at 83 to 740 K/ps, with its pressure corrected to DFT's, to 45% of their starting temperature, and then to 300 K in a few ps. VASP, in r²SCAN+rVV10 without spin, then relaxed each glass's atoms and volume at 0 K. Springs kept the hot anions from pairing. So fast a quench leaves more disorder than a real glass has, and the composition may really crystallise or unmix.", "cell": "Number 2 of 6. One cell's values scatter about the glass's.", "atoms_in_the_cell": {"Hf": 4, "O": 62, "Y": 36}, "structure": {"method": "A learned potential's quench, last relaxed in r²SCAN+rVV10 by our DFT code.", "cubic_cell_side_angstrom": 11.439, "positions_angstrom": {"Hf": [[6.63, 0.23, 1.04], [3.61, 5.25, 7.12], [11.34, 4.2, 0.76], [3.58, 7.68, 4.18]], "O": [[1.59, 7.8, 4.45], [6.22, 8.06, 9.32], [1.04, 10.77, 5.38], [3.06, 3.06, 3.05], [8.5, 10.81, 1.59], [8.88, 5.75, 8.57], [7.38, 4.75, 10.59], [9.07, 1.84, 3.33], [4.06, 9.44, 5.28], [4.82, 1.79, 8.98], [6.05, 0.87, 3.04], [0.41, 2.68, 2.11], [11.03, 5.17, 5.03], [3.84, 9.98, 8.24], [1.75, 4.17, 0.04], [2.05, 5.34, 5.89], [8.3, 5.25, 4.35], [0.43, 5.65, 2.16], [10.26, 8.03, 4.97], [10.38, 5.37, 10.79], [2.19, 0.87, 10.96], [3.25, 9.63, 11.02], [5.05, 4.61, 8.69], [2.88, 0.42, 2.27], [7.01, 1.63, 5.88], [4.96, 1.23, 0.33], [9.12, 8.19, 10.66], [3.18, 8.94, 2.58], [7.61, 2.05, 0.77], [9.82, 0.02, 8.81], [3.76, 6.8, 0.13], [4.5, 4.0, 0.24], [7.01, 10.06, 7.4], [1.27, 0.15, 8.12], [5.53, 7.14, 3.51], [0.46, 8.79, 1.77], [9.56, 8.73, 7.94], [3.44, 6.77, 8.5], [10.02, 3.05, 7.55], [6.49, 7.06, 0.92], [9.06, 7.71, 2.06], [11.23, 5.66, 7.66], [9.4, 11.06, 5.9], [7.22, 9.69, 4.38], [0.04, 11.29, 2.72], [3.1, 6.05, 2.93], [7.57, 2.41, 8.89], [7.14, 4.55, 6.86], [4.39, 6.79, 5.94], [1.14, 2.78, 5.18], [9.35, 4.73, 1.72], [6.39, 10.63, 10.67], [7.03, 7.24, 6.55], [5.93, 4.19, 3.19], [5.73, 9.87, 1.71], [2.39, 4.11, 8.3], [0.98, 7.5, 10.62], [11.17, 11.04, 0.02], [3.6, 0.81, 4.94], [0.84, 8.51, 7.76], [10.55, 2.57, 11.04], [4.66, 3.94, 5.86]], "Y": [[5.87, 2.82, 7.4], [10.14, 1.16, 1.54], [7.92, 3.46, 2.65], [2.39, 8.47, 9.28], [4.93, 5.64, 1.75], [1.57, 4.53, 3.82], [11.07, 10.34, 7.28], [1.44, 1.21, 3.83], [0.55, 6.99, 6.15], [8.49, 6.29, 0.29], [6.08, 2.88, 10.6], [1.77, 10.56, 0.99], [0.21, 9.42, 3.9], [9.2, 3.78, 9.64], [10.01, 9.33, 0.82], [8.41, 8.88, 6.06], [2.83, 11.03, 6.55], [5.3, 8.67, 7.15], [6.23, 5.61, 5.09], [8.7, 1.23, 7.39], [5.22, 8.56, 11.29], [4.79, 2.5, 4.16], [7.06, 8.45, 2.66], [7.95, 9.65, 9.27], [9.24, 4.97, 6.49], [10.02, 6.19, 3.38], [4.39, 10.69, 3.39], [3.26, 5.09, 10.16], [4.13, 0.08, 9.98], [7.89, 0.33, 4.34], [10.64, 7.11, 9.23], [0.23, 0.95, 9.88], [6.78, 6.01, 8.61], [0.72, 3.77, 6.99], [1.85, 7.18, 1.29], [3.01, 2.4, 0.95]]}}, "density": {"method": "The volume that VASP's r²SCAN+rVV10 gave after the learned potential's quench.", "known_error": "It was 4% from the measured density (root mean square) in 45 oxide glasses and dense films.", "g_per_cm3": 5.44}, "thermal_conductivity": {"method": "Calculated by the harmonic theory of Allen and Feldman, in r²SCAN+rVV10 without spin, by our plane-wave PAW DFT code. That relaxed the cell's atoms again at its volume, to 0.003 eV/Å, and found its force constants by perturbation theory, at 500 eV and Γ. They were interpolated to 4×4×4 wavevectors, with the long-ranged forces of the Born charges. A mode's diffusivity sums its couplings to the others by the heat flux, and we gave that sum's delta function a Gaussian's standard deviation of 0.99 meV, which is four spacings of the lower half of the modes. The modes have Bose–Einstein statistics, and the structure is frozen at every temperature. Anharmonicity, the long free paths of sound waves, any electrons' heat and a film's interfaces are left out.", "known_error": "It usually reads low, and it failed its check on films. For about 55 bulk oxide glasses at room temperature, it gave a median 0.8 of the measured value, and 0.65 to 1.1 for eight in ten. About a quarter of those were measured as diffusivities, which we multiplied by our own heat capacities. For 19 oxide and nitride films the median was 0.8 too, but that range was 0.5 to 1.6, and it predicted the changes between one laboratory's films no better than assuming none. In–Zn and In–Ga–Zn oxides read 0.45 to 0.75, and no oxide of Hf or Zr could be checked. Other temperatures are nearly unchecked, and the cold values can be much lower still, as Si₃N₄'s was at 100 K.", "cautions": ["Some of these results are doubtful; see the notes after them."], "at_300_k_w_per_m_k": 0.9, "along_x_y_and_z_at_300_k_w_per_m_k": [0.893, 0.881, 0.926], "by_temperature_w_per_m_k": {"100 K": 0.488, "150 K": 0.664, "200 K": 0.777, "250 K": 0.851, "300 K": 0.9, "400 K": 0.957, "500 K": 0.987, "600 K": 1.0}, "notes_on_the_results": {"cautions": ["In this cell, the Bragg reflections are near or over our limit for a glass, so there may be some crystalline order."]}}, "dielectric_response": {"method": "Perturbation theory in r²SCAN+rVV10 by our DFT code, on a shifted 2×2×2 mesh, with the ions' part from the harmonic modes at Γ. One soft mode can dominate that part in a cell.", "known_error": "These weren't themselves checked against measurements. In 356 oxide cells both constants were a median 2% above those of a method in VASP, whose static constant erred by about 25% against measured oxides. That one was 1.6 to 1.8 times too high for five of nine films with much La or Zr, and only 0.4 to 0.6 of the four highest measured constants, those of Nb₂O₅, SrTa₂O₆, LaLuO₃ and a bismuth borate.", "electronic_dielectric_constant": 3.88, "static_dielectric_constant": 17.4, "mean_born_charges_e": {"Hf": 4.85, "O": -2.45, "Y": 3.68}}, "notes_on_the_results": {"remarks": ["2 of the 6 melts showed Bragg peaks at first, and ended amorphous only when cooled again, faster."]}, "run_times": ["r²SCAN+rVV10 relaxation, perturbation theory with a field and Allen–Feldman sums in our DFT code (102 atoms): 732 s on 16 vCPUs (AMD EPYC)."]}